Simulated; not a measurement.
{"material": "amorphous Ge₁₄Se₈₆", "family": "selector and phase-change alloys", "design": {"base": "Se", "second": "Ge", "second_percent": 14, "third": null, "third_percent": 0, "fourth": null, "fourth_percent": 0}, "nominal_atomic_percent": {"Ge": 14.0, "Se": 86.0}, "method": "One cell of this glass, which learned potentials quenched from the melt and DFT then relaxed. One cell's values scatter about the glass's. The melts were cooled under a load, which was chosen to bring six trial glasses near their measured densities. So fast a quench leaves more disorder than a real glass has, and the composition may really crystallise or unmix. VASP then calculated the cells in r²SCAN+rVV10 at one k-point, without spin. A cell counts as relaxed if no force is over 0.15 eV/Å. A learned potential proposes how the ions follow a strain or a field, and directions in which it slides are pinned. That can leave one cell's modulus a fifth too high. The moduli are Voigt's averages, an upper bound. Neighbours are counted within 0.4 Å of the sum of their covalent radii but not across four-membered rings, and their means are over the atoms. The mean bond length averages each kind of bond's median. The formation energy is from the elements' crystals and molecules, whose runs had their own cutoff and k-meshes, with no correction. The electrons' responses are plain r²SCAN's. The spectrum is of independent electrons on a finer mesh, with the empty bands raised by HSE06's shift. Tauc's line is fitted where α is 100,000 to 400,000 per cm. The index is at 1550 nm, from that spectrum alone. The index leaves out the defects' absorption, below the Tauc gap or under 0.25 eV in r²SCAN. A nearly gapless cell's index can be a fifth from the others'.", "check_against_measurements": {"summary": "Against measurements on chalcogenide films and glasses, this method's mean error, and its root-mean-square error in a change, were: density 3% low and 4% (32 cases, and 1 with no value); Young's modulus 14% low and 20% (32 cases); index 7% high and 11% (18 cases); dielectric constant κ 4% high and 24% (8 cases, and 2 with no value); Tauc gap 22% low and 29% (27 cases). Over amorphous materials of all sorts, they were 1% high and 2% for 50 bond lengths, and 1% high and 13% for 53 coordination numbers. Between like materials the Tauc gap did no better than predicting no change. There were too few cases to judge dielectric constant κ. No formation energy or thermal conductivity was compared.", "properties": {"density": {"bar": "met", "least_change_taken_as_resolved": "10%"}, "Young's modulus": {"bar": "missed, with an error in a change of 20%, against a bar of 13% and 44% for predicting no change", "least_change_taken_as_resolved": "22%"}, "refractive index": {"bar": "missed, with an error in a change of 11%, against a bar of 3.5% and 22% for predicting no change", "least_change_taken_as_resolved": "13%"}, "mean bond length": {"bar": "missed, with an error in a change of 2.7% among films, against a bar of 2% and 22% for predicting no change", "least_change_taken_as_resolved": "4%"}, "mean coordination number": {"bar": "missed, with an error in a change of 13% (15% among films), against a bar of 10% and 69% for predicting no change", "least_change_taken_as_resolved": "17%"}}, "failed": {"Tauc gap, between like materials": "an error in a change of 29%, against a bar of 9% and 24% for predicting no change"}}, "atoms_in_the_cell": {"Ge": 14, "Se": 86}, "density_g_per_cm3": 4.222, "youngs_modulus_gpa": 12.763, "mean_coordination": 2.28, "mean_bond_length_angstrom": 2.372, "formation_energy_ev_per_atom": -0.032, "static_dielectric_constant": 7.84, "refractive_index": 2.537, "tauc_gap_ev": 1.6, "bulk_modulus_gpa": 10.744, "shear_modulus_gpa": 4.901, "electronic_dielectric_constant": 6.491, "hse06_gap_between_levels_at_gamma_ev": 1.946, "failures": [], "structure_from_the_learned_potential": {"cubic_cell_side_angstrom": 14.437, "positions_angstrom": {"Ge": [[12.367, 12.167, 5.005], [7.43, 8.416, 6.123], [3.039, 11.337, 0.075], [11.283, 6.037, 1.414], [9.799, 4.85, 12.828], [0.433, 0.025, 5.066], [3.009, 4.666, 11.627], [7.239, 1.782, 6.534], [5.026, 7.164, 10.089], [4.397, 9.513, 2.65], [12.281, 2.342, 13.694], [8.49, 13.969, 8.893], [8.669, 11.665, 11.408], [2.519, 2.075, 4.109]], "Se": [[5.767, 5.714, 2.115], [7.944, 5.912, 13.851], [6.93, 12.675, 10.138], [10.158, 13.383, 12.06], [7.575, 5.447, 3.75], [3.374, 8.733, 10.725], [11.569, 4.979, 4.779], [1.918, 4.594, 6.611], [10.021, 2.465, 12.918], [9.869, 7.692, 2.32], [5.284, 5.353, 11.607], [11.391, 2.873, 9.099], [8.708, 13.185, 6.661], [10.182, 12.56, 2.189], [13.614, 3.574, 12.138], [6.389, 6.315, 5.582], [9.253, 5.462, 10.613], [1.21, 14.172, 9.047], [5.267, 3.974, 8.575], [2.924, 12.578, 8.767], [14.047, 7.678, 10.786], [9.168, 2.197, 5.205], [13.975, 8.275, 2.285], [4.459, 6.164, 7.99], [11.685, 6.141, 13.504], [4.478, 12.711, 1.366], [2.949, 2.347, 12.216], [1.699, 5.999, 13.083], [9.715, 14.39, 0.854], [6.645, 1.605, 12.264], [13.544, 5.998, 2.286], [11.192, 13.896, 3.904], [9.641, 7.761, 6.787], [12.342, 2.833, 1.619], [14.168, 3.863, 7.047], [1.498, 4.656, 9.782], [5.291, 3.144, 6.327], [2.157, 3.537, 1.149], [0.216, 12.185, 4.44], [12.407, 12.912, 7.278], [3.142, 7.877, 3.825], [10.297, 3.929, 1.914], [9.778, 9.065, 13.322], [13.082, 0.082, 13.963], [0.916, 11.73, 1.09], [12.978, 5.803, 6.435], [12.099, 10.631, 10.043], [11.633, 9.967, 4.648], [1.581, 10.725, 8.115], [3.907, 2.028, 0.882], [3.845, 9.107, 0.387], [7.869, 10.49, 13.288], [1.361, 6.967, 9.374], [2.834, 5.764, 0.673], [3.118, 11.905, 12.202], [0.518, 14.239, 12.621], [0.622, 1.157, 3.0], [7.444, 10.264, 4.604], [6.486, 14.089, 13.646], [12.767, 8.668, 9.017], [13.288, 2.087, 10.413], [7.427, 0.467, 1.161], [9.513, 4.462, 5.862], [10.683, 13.836, 9.814], [9.767, 10.079, 9.951], [10.764, 9.392, 0.949], [2.178, 4.433, 4.311], [4.634, 1.615, 3.135], [3.806, 8.573, 5.947], [14.424, 8.476, 14.365], [12.922, 0.613, 6.39], [3.794, 11.711, 3.398], [7.128, 8.248, 9.817], [2.454, 0.741, 6.084], [11.277, 5.148, 9.446], [4.847, 10.48, 11.558], [6.764, 9.25, 2.621], [14.305, 13.094, 10.619], [4.726, 1.428, 10.987], [6.427, 9.543, 7.993], [13.901, 10.702, 14.002], [10.547, 9.887, 6.814], [6.58, 4.281, 0.523], [7.763, 1.796, 8.845], [2.018, 10.234, 5.925], [6.616, 14.002, 5.941]]}}, "structure_relaxed_by_dft": {"cubic_cell_side_angstrom": 14.535, "positions_angstrom": {"Ge": [[12.343, 12.19, 4.872], [7.496, 8.535, 6.264], [3.376, 11.372, 0.12], [11.415, 6.118, 1.452], [9.912, 4.982, 13.008], [0.452, 14.366, 4.856], [2.962, 4.673, 11.745], [7.349, 1.902, 6.515], [5.021, 7.093, 10.115], [4.511, 9.531, 2.754], [12.332, 2.425, 13.843], [8.456, 14.108, 8.857], [8.812, 11.936, 11.513], [2.628, 1.841, 4.082]], "Se": [[5.884, 5.822, 2.198], [7.984, 6.026, 13.93], [7.007, 12.831, 10.247], [10.323, 13.724, 11.909], [7.691, 5.57, 3.831], [3.409, 8.714, 10.735], [11.682, 5.192, 4.959], [1.863, 4.131, 6.779], [10.062, 2.597, 13.112], [10.002, 7.836, 2.244], [5.267, 5.244, 11.622], [11.322, 2.916, 9.211], [8.631, 13.277, 6.627], [10.145, 12.568, 2.05], [13.671, 3.538, 12.188], [6.494, 6.43, 5.677], [9.372, 5.573, 10.786], [1.202, 14.255, 9.127], [5.122, 3.921, 8.459], [2.832, 12.56, 8.926], [14.139, 7.681, 10.926], [9.385, 2.345, 5.337], [13.906, 8.535, 2.327], [4.353, 6.171, 8.016], [11.859, 6.2, 13.652], [4.713, 12.771, 1.531], [2.768, 2.34, 12.293], [1.711, 6.063, 13.202], [9.801, 14.379, 0.64], [6.503, 1.68, 12.387], [13.636, 6.229, 2.423], [11.142, 13.921, 3.774], [9.709, 7.928, 6.964], [12.479, 2.901, 1.686], [14.134, 3.699, 7.174], [1.458, 4.652, 9.89], [5.413, 3.265, 6.168], [2.14, 3.672, 1.238], [0.087, 12.11, 4.229], [12.525, 12.989, 7.115], [3.181, 7.936, 3.928], [10.441, 4.024, 2.015], [9.669, 9.211, 13.37], [13.033, 0.107, 14.076], [1.22, 11.816, 1.027], [13.143, 5.787, 6.674], [12.146, 10.72, 10.178], [11.58, 9.973, 4.652], [1.462, 10.749, 8.235], [3.798, 2.056, 0.831], [4.095, 9.125, 0.448], [8.01, 10.937, 13.503], [1.31, 6.956, 9.446], [2.934, 5.813, 0.653], [3.473, 11.913, 12.338], [0.389, 14.169, 12.814], [0.834, 0.936, 2.788], [7.515, 10.386, 4.753], [6.413, 14.263, 13.817], [12.813, 8.725, 9.205], [13.165, 1.992, 10.555], [7.584, 0.571, 1.095], [9.624, 4.63, 5.987], [10.73, 13.947, 9.597], [9.791, 10.288, 10.051], [10.919, 9.435, 0.768], [2.158, 4.154, 4.462], [4.748, 1.743, 2.996], [3.76, 8.716, 6.055], [0.047, 8.567, 0.01], [13.078, 0.555, 6.191], [3.895, 11.717, 3.487], [7.137, 8.201, 9.934], [2.506, 0.357, 5.95], [11.353, 5.192, 9.558], [5.02, 10.347, 11.576], [6.881, 9.275, 2.794], [14.296, 13.257, 10.686], [4.605, 1.437, 11.11], [6.446, 9.586, 8.167], [14.327, 10.805, 14.0], [10.604, 10.063, 6.873], [6.722, 4.391, 0.608], [7.617, 1.809, 8.872], [1.893, 10.296, 6.023], [6.676, 14.28, 5.784]]}}, "run_times": ["melt and quench on a learned NEP in LAMMPS, and an anneal on PET-MAD-S 1.6, 6 runs (100 atoms): 699 to 1,365 s each on 4 vCPUs (AMD EPYC, Intel Xeon).", "r²SCAN+rVV10 relaxation in VASP, 6 runs (100 atoms): 446 to 1,259 s each on 16 vCPUs (AMD EPYC, Intel Xeon).", "r²SCAN response to a field in VASP, 4 runs (100 atoms): 1,027 to 1,659 s each on 16 vCPUs (AMD EPYC, Intel Xeon).", "r²SCAN+rVV10 force constants in VASP, 4 runs (100 atoms): 539 to 782 s each on 16 vCPUs (AMD EPYC).", "r²SCAN+rVV10 elastic constants in VASP, 6 runs (100 atoms): 654 to 1,096 s each on 16 vCPUs (AMD EPYC, Intel Xeon).", "HSE06 levels in VASP, 4 runs (100 atoms): 223 to 268 s each on 16 vCPUs (AMD EPYC, Intel Xeon).", "r²SCAN optical spectrum in VASP, 4 runs (100 atoms): 418 to 895 s each on 16 vCPUs (AMD EPYC, Intel Xeon)."]}